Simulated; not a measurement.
{"property": "hyperfine couplings of a paramagnetic defect, as ESR and ENDOR would see them", "host": "β-Ga₂O₃", "formula": "Ga2O3", "defect": "F on a site of O next to a vacancy of Ga", "symbol": "F_O–v_Ga", "charge": 1, "spin_S": "3/2", "lies_on": "site 1 of Ga's 2 kinds (4 O at a mean 1.84 Å in the crystal) and site 1 of O's 3 kinds (3 Ga at a mean 1.91 Å in the crystal)", "method": "Every coupling is calculated by DFT, and not measured, in the plane-wave PAW program VASP 6.6.1 (a patched build), with the tensors as in Szász, Hornos, Marsman and Gali (Phys. Rev. B 88, 075202). Each is under its method's name: the screened hybrid HSE06; DD-PBE0, an unscreened hybrid with a share of 1/ε∞ = 0.265 of exact exchange (with ε∞ from r²SCAN in our DFT code); the meta-GGA r²SCAN; or the GGA PBEsol. With less exact exchange a trapped carrier tends to spread further. The cell has 170 sites, on r²SCAN's lattice from our DFT code, with the Γ point alone, a cutoff of 405 eV and the PAW files F, Ga_d_GW and O. The starting structure and the spin came from an earlier search over sites, shapes and spins, in r²SCAN and HSE06 in our DFT code. HSE06 relaxed it at that spin, aiming at forces under 0.05 eV/Å. Each method was then made self-consistent at that one structure and spin, from HSE06's orbitals. The contact term includes VASP's perturbative term for the core's polarisation at F and O, which VASP finds with a GGA's potential in every method. It leaves out the frozen core's polarisation at Ga. No zero-field splitting is given, since this method can't give one for spins on heavier atoms or on separate anions. The calculation is scalar-relativistic, with no spin–orbit coupling, and so has no g shift and no orbital term. It has no vibrations either. Nuclear spins, moments and abundances are from EasySpin's table, after Stone (IAEA INDC(NDS)-0658 and 0650).", "lab_check": "For nuclei other than transition-metal guests' own, the method passed its check against 73 measured couplings of 45 centres: HSE06's median error in a coupling's size was 7%, with 65 within 30%. DD-PBE0's was 7%, r²SCAN's 10% and PBEsol's 19%. HSE06's median error in 16 measured quadrupole couplings' sizes was 8%, and 58 of 71 centres had the point group of their source's model. Signs weren't checked, and many of the measured values were read from abstracts or from others' tables. Another 8 measured centres have no finished calculation.", "known_error": "In tests in HSE06 on a few centres, the largest coupling of the atom with the most spin changed by up to 7% in a cell twice as large (5 centres, in SiC, AlN, Si₃N₄ and HfO₂), by up to 3% with a higher cutoff and finer grids (9 centres), and by under 1% when relaxed further (10). In the first two of those tests, weaker couplings changed by up to 11% and 6%. All of those were at the Γ point. For five more centres in smaller cells of InGaZnO₄, In₂O₃ and ZnO, three of them at a mean-value point, the higher cutoff and finer grids changed none by over 4%. In narrower gaps the spin reaches further, and the errors are larger: for Se⁺ in Si, in PBEsol, 512 sites on a mesh changed the nearest Si's coupling by about 20%, and a weaker one by over a factor of two. Each PAW file was tested on a few small radicals or free ions, against all-electron X2C in PySCF in the same functional, with the coupling's operator by our own code. Each isotope below has VASP's error in a for the worst test with s-like spin, and for the worst with pure p or d spin, whose a comes from polarisation alone, where there was such a test. Those errors are percentages of the all-electron HSE06 value, and a positive one lies on the side away from zero. With p or d spin, much of r²SCAN's and PBEsol's difference from HSE06 in a is this error in the core's treatment, so b and the atoms' spins compare the functionals more fairly. The field gradients weren't tested in that way. Quadrupole couplings of B, Zn, Ga, Ge and In may be somewhat off. Searching 61 defects again, with three times the random moves, found a lower state at 7 of their 183 stable charges (4%).", "definitions": "Couplings are for H = S·A·I, with the state's whole spin S, and include the sign of the isotope's magnetic moment. The isotropic part a is the contact term. The axial part b is half of the dipolar principal value of largest size, so an axial tensor has a + 2b along its axis and a − b across it. At g = 2, 28.0 MHz splits a line by 1 mT. Vzz is the electric field gradient's principal value of largest size, and η is |Vxx − Vyy|/|Vzz|. In the methods other than HSE06, b and Vzz are from the principal values whose axes lie nearest to HSE06's. An atom's spin is the net spin, in electrons, of all the space that is nearer to it than to any other atom, so a vacancy's is shared among its neighbours. The parts by angular momentum are those within its PAW sphere, which misses much of a diffuse orbital and can take in some of a neighbour's. Places are in Å from the defect's middle. They and the axes are in the Cartesian frame of the primitive cell below. A small v is a vacancy.", "notes": ["Another state, with Sz = 1/2, was relaxed too, and in HSE06 lies 0.00 eV above this one, which is too close to tell which is the ground state. That one has opposed spins, and so is a mixture of spin states, whose own energies usually lie further apart."], "structure_in_HSE06": {"in_words": "One F lies on a 3-fold site of O, with 2 Ga at 1.96 Å and 1 O at 2.54 Å. A 4-fold site of Ga is empty, 1.91 Å from the F.", "atoms_as_element_x_y_z_spin": ["F -0.23 0.00 -0.93 0.00", "O 1.22 1.49 1.34 0.89", "O 1.22 -1.49 1.33 0.89", "Ga 0.13 1.55 -2.07 0.00", "Ga 0.13 -1.56 -2.08 0.00", "O -1.22 0.00 2.34 0.86", "O 0.29 0.00 -3.41 0.00"]}, "spin_on_all_atoms_by_element": {"HSE06": {"F": 0.0, "Ga": -0.05, "O": 3.05}, "DD-PBE0": {"F": 0.0, "Ga": -0.05, "O": 3.05}, "r²SCAN": {"F": 0.0, "Ga": -0.06, "O": 3.06}, "PBEsol": {"F": 0.0, "Ga": -0.04, "O": 3.04}}, "isotopes": {"¹⁹F": {"I": "1/2", "γ/2π_MHz/T": 40.078, "natural_abundance_percent": 100.0, "tests_on_radicals": {"with s-like spin": {"all_electron_a_in_HSE06_MHz": 999, "VASP's_error_percent": {"HSE06": -1, "r²SCAN": 7, "PBEsol": 0}}, "with pure p spin": {"all_electron_a_in_HSE06_MHz": 153, "VASP's_error_percent": {"HSE06": 32, "r²SCAN": 205, "PBEsol": 59}}, "VASP's_error_in_b_in_HSE06_percent": 1}}, "¹⁷O": {"I": "5/2", "γ/2π_MHz/T": -5.774, "Q_barn": -0.0256, "natural_abundance_percent": 0.038, "tests_on_radicals": {"with s-like spin": {"all_electron_a_in_HSE06_MHz": -275, "VASP's_error_percent": {"HSE06": 3, "r²SCAN": 15, "PBEsol": 6}}, "with pure p spin": {"all_electron_a_in_HSE06_MHz": -58.8, "VASP's_error_percent": {"HSE06": 5, "r²SCAN": 69, "PBEsol": 19}}, "VASP's_error_in_b_in_HSE06_percent": 2}}, "⁶⁹Ga": {"I": "3/2", "γ/2π_MHz/T": 10.248, "Q_barn": 0.171, "natural_abundance_percent": 60.108, "tests_on_radicals": {"with s-like spin": {"all_electron_a_in_HSE06_MHz": 1783, "VASP's_error_percent": {"HSE06": -1, "r²SCAN": -3, "PBEsol": 0}}, "with pure p spin": {"all_electron_a_in_HSE06_MHz": -310, "VASP's_error_percent": {"HSE06": 22, "r²SCAN": 31, "PBEsol": 5}}, "VASP's_error_in_b_in_HSE06_percent": -2}}}, "about_the_shells": "No symmetry was imposed on the runs. The approximate point group has those of the crystal's operations that keep the nearby atoms within 0.07 Å (0.2 Å in a flexible network, if its bonds match), and the main spins and their couplings within 15%, in HSE06 or on a mesh if one was run. Spins and tensors are averaged over it, since the supercell and its k-point often have less symmetry than the defect. Where they split like nuclei by more than that, the group found is too low. A shell is the nuclei of one element that lie about as far from the defect's middle and whose principal values match within about 5% of the largest, by symmetry or by chance. Its values are their mean, and its place, neighbours and axis are those of one of them. Only the defect's own atoms, those with the most spin and the most strongly coupled are given, and none that lies nearly as close to the defect's image in the next cell. The values are for one frozen structure, whose spin can be gathered on fewer atoms than ESR finds. A real centre that hops or tunnels between like distortions shows their average, and one on another of the host's sites may differ.", "approximate_point_group": "Cs", "shells": [{"nucleus": "¹⁹F", "count": 1, "role": "the defect's own", "place_Å": "-0.23 0.00 -0.93", "from_the_nearest_atom_with_the_most_spin_Å": 3.06, "neighbours": "2 Ga at 1.96 Å", "spin_on_each_atom": {"HSE06": 0.003, "DD-PBE0": 0.003, "r²SCAN": 0.003, "PBEsol": 0.003}, "spin_in_its_sphere_in_HSE06": {"p": 0.003}, "isotropic_a_MHz": {"HSE06": 0.08, "DD-PBE0": 0.2, "r²SCAN": -0.78, "PBEsol": -1.56}, "core's_part_of_a_in_HSE06_MHz": -1.26, "axial_b_MHz": {"HSE06": 2.46, "DD-PBE0": 2.44, "r²SCAN": 2.66, "PBEsol": 2.62}, "principal_values_in_HSE06_MHz": [5.01, -2.58, -2.19], "axis_of_b_in_HSE06": "0.40 0.00 0.92"}, {"nucleus": "¹⁷O", "count": 2, "role": "the one with the most spin in HSE06", "place_Å": "1.22 -1.49 1.33", "neighbours": "2 Ga at 1.87 to 1.99 Å", "spin_on_each_atom": {"HSE06": 0.89, "DD-PBE0": 0.897, "r²SCAN": 0.84, "PBEsol": 0.746}, "spin_in_its_sphere_in_HSE06": {"s": 0.013, "p": 0.716}, "isotropic_a_MHz": {"HSE06": -18.2, "DD-PBE0": -18.6, "r²SCAN": -35.3, "PBEsol": -10.6}, "core's_part_of_a_in_HSE06_MHz": 38.0, "axial_b_MHz": {"HSE06": -43.7, "DD-PBE0": -44.0, "r²SCAN": -41.3, "PBEsol": -34.2}, "principal_values_in_HSE06_MHz": [-106, 26.0, 25.1], "axis_of_b_in_HSE06": "-0.19 -0.11 0.98", "quadrupole_coupling_eQVzz/h_MHz": {"HSE06": -13.3, "DD-PBE0": -13.5, "r²SCAN": -12.1, "PBEsol": -9.14}, "η_in_HSE06": 0.55}, {"nucleus": "¹⁷O", "count": 1, "place_Å": "-1.22 0.00 2.34", "from_the_nearest_atom_with_the_most_spin_Å": 3.03, "neighbours": "3 Ga at 2.01 to 2.06 Å", "spin_on_each_atom": {"HSE06": 0.865, "DD-PBE0": 0.871, "r²SCAN": 0.811, "PBEsol": 0.672}, "spin_in_its_sphere_in_HSE06": {"s": 0.013, "p": 0.698}, "isotropic_a_MHz": {"HSE06": -16.7, "DD-PBE0": -17.1, "r²SCAN": -33.0, "PBEsol": -9.55}, "core's_part_of_a_in_HSE06_MHz": 37.0, "axial_b_MHz": {"HSE06": -43.2, "DD-PBE0": -43.5, "r²SCAN": -41.0, "PBEsol": -33.4}, "principal_values_in_HSE06_MHz": [-103, 26.6, 26.5], "axis_of_b_in_HSE06": "0.73 0.00 -0.69", "quadrupole_coupling_eQVzz/h_MHz": {"HSE06": -14.2, "DD-PBE0": -14.3, "r²SCAN": -12.9, "PBEsol": -9.61}, "η_in_HSE06": 0.02}, {"nucleus": "⁶⁹Ga", "count": 2, "place_Å": "0.19 -2.99 0.92", "from_the_nearest_atom_with_the_most_spin_Å": 1.87, "neighbours": "4 O at 1.82 to 1.87 Å", "spin_on_each_atom": {"HSE06": -0.006, "DD-PBE0": -0.006, "r²SCAN": -0.007, "PBEsol": -0.005}, "spin_in_its_sphere_in_HSE06": {"s": -0.006, "p": -0.011, "d": 0.006}, "isotropic_a_MHz": {"HSE06": -33.1, "DD-PBE0": -32.9, "r²SCAN": -34.7, "PBEsol": -32.4}, "axial_b_MHz": {"HSE06": 0.56, "DD-PBE0": 0.57, "r²SCAN": 0.61, "PBEsol": 0.57}, "principal_values_in_HSE06_MHz": [-33.8, -33.5, -31.9], "axis_of_b_in_HSE06": "-0.19 0.01 0.98", "quadrupole_coupling_eQVzz/h_MHz": {"HSE06": -20.1, "DD-PBE0": -20.3, "r²SCAN": -18.8, "PBEsol": -17.6}, "η_in_HSE06": 0.41}, {"nucleus": "⁶⁹Ga", "count": 2, "place_Å": "-1.27 -1.57 3.66", "from_the_nearest_atom_with_the_most_spin_Å": 3.42, "neighbours": "6 O at 1.91 to 2.06 Å", "spin_on_each_atom": {"HSE06": -0.006, "DD-PBE0": -0.006, "r²SCAN": -0.007, "PBEsol": -0.005}, "spin_in_its_sphere_in_HSE06": {"s": -0.005, "p": -0.006, "d": 0.003}, "isotropic_a_MHz": {"HSE06": -30.8, "DD-PBE0": -30.5, "r²SCAN": -33.5, "PBEsol": -30.0}, "axial_b_MHz": {"HSE06": 0.5, "DD-PBE0": 0.51, "r²SCAN": 0.4, "PBEsol": 0.35}, "principal_values_in_HSE06_MHz": [-31.4, -31.2, -29.8], "axis_of_b_in_HSE06": "-0.28 -0.65 0.71", "quadrupole_coupling_eQVzz/h_MHz": {"HSE06": 10.8, "DD-PBE0": 10.9, "r²SCAN": 10.2, "PBEsol": 9.78}, "η_in_HSE06": 0.94}, {"nucleus": "⁶⁹Ga", "count": 1, "place_Å": "-3.04 0.00 1.48", "from_the_nearest_atom_with_the_most_spin_Å": 4.51, "neighbours": "6 O at 1.91 to 2.12 Å", "spin_on_each_atom": {"HSE06": -0.007, "DD-PBE0": -0.006, "r²SCAN": -0.007, "PBEsol": -0.005}, "spin_in_its_sphere_in_HSE06": {"s": -0.005, "p": -0.006, "d": 0.002}, "isotropic_a_MHz": {"HSE06": -27.1, "DD-PBE0": -26.8, "r²SCAN": -28.9, "PBEsol": -26.5}, "axial_b_MHz": {"HSE06": 0.43, "DD-PBE0": 0.43, "r²SCAN": 0.37, "PBEsol": 0.41}, "principal_values_in_HSE06_MHz": [-27.7, -27.3, -26.2], "axis_of_b_in_HSE06": "0.98 0.00 0.20", "quadrupole_coupling_eQVzz/h_MHz": {"HSE06": 12.5, "DD-PBE0": 12.5, "r²SCAN": 12.5, "PBEsol": 13.4}, "η_in_HSE06": 0.35}, {"nucleus": "⁶⁹Ga", "count": 2, "place_Å": "3.20 -1.51 1.57", "from_the_nearest_atom_with_the_most_spin_Å": 1.99, "neighbours": "6 O at 1.93 to 2.07 Å", "spin_on_each_atom": {"HSE06": -0.006, "DD-PBE0": -0.006, "r²SCAN": -0.007, "PBEsol": -0.006}, "spin_in_its_sphere_in_HSE06": {"s": -0.004, "p": -0.007, "d": 0.001}, "isotropic_a_MHz": {"HSE06": -23.5, "DD-PBE0": -23.2, "r²SCAN": -25.0, "PBEsol": -26.2}, "axial_b_MHz": {"HSE06": -0.24, "DD-PBE0": -0.25, "r²SCAN": -0.25, "PBEsol": -0.21}, "principal_values_in_HSE06_MHz": [-23.9, -23.3, -23.1], "axis_of_b_in_HSE06": "0.84 0.46 -0.28", "quadrupole_coupling_eQVzz/h_MHz": {"HSE06": 9.94, "DD-PBE0": 9.96, "r²SCAN": 9.88, "PBEsol": 10.4}, "η_in_HSE06": 0.72}, {"nucleus": "¹⁷O", "count": 2, "place_Å": "0.67 1.54 3.80", "from_the_nearest_atom_with_the_most_spin_Å": 2.53, "neighbours": "3 Ga at 1.85 to 1.96 Å", "spin_on_each_atom": {"HSE06": 0.084, "DD-PBE0": 0.08, "r²SCAN": 0.114, "PBEsol": 0.162}, "spin_in_its_sphere_in_HSE06": {"s": 0.004, "p": 0.076}, "isotropic_a_MHz": {"HSE06": -7.87, "DD-PBE0": -7.89, "r²SCAN": -9.73, "PBEsol": -6.68}, "core's_part_of_a_in_HSE06_MHz": 4.24, "axial_b_MHz": {"HSE06": -5.15, "DD-PBE0": -4.94, "r²SCAN": -6.68, "PBEsol": -8.85}, "principal_values_in_HSE06_MHz": [-18.2, -2.85, -2.59], "axis_of_b_in_HSE06": "-0.22 0.00 0.98", "quadrupole_coupling_eQVzz/h_MHz": {"HSE06": 4.55, "DD-PBE0": 4.62, "r²SCAN": 3.84, "PBEsol": 2.98}, "η_in_HSE06": 0.05}], "agreement_between_methods": {"about": "Each is against HSE06. The overlap is 1 − Σ|s − s′|/Σ(|s| + |s′|) over all atoms, and is 1 where their spins are the same. The counts and the mean are over the shells above that have a principal value of 5 MHz or more in HSE06, and the mean is of the changes' sizes, in the principal value whose axis lies nearest to that of HSE06's largest. DD-PBE0 has nearly HSE06's share of exact exchange in this host, so their agreement is little test.", "DD-PBE0": {"overlap_of_the_atoms'_spins": 0.99, "shells_with_the_same_sign_of_a": "8 of 8", "same_strongest_shell": true, "mean_change_in_the_largest_principal_value_percent": 1}, "r²SCAN": {"overlap_of_the_atoms'_spins": 0.95, "shells_with_the_same_sign_of_a": "7 of 8", "same_strongest_shell": true, "mean_change_in_the_largest_principal_value_percent": 11}, "PBEsol": {"overlap_of_the_atoms'_spins": 0.84, "shells_with_the_same_sign_of_a": "7 of 8", "same_strongest_shell": true, "mean_change_in_the_largest_principal_value_percent": 16}}, "host_crystal": {"space_group": "C2/m", "primitive_cell_Å": ["0.0000 3.0398 0.0000", "-1.3888 0.0000 5.6410", "6.1283 -1.5199 0.0022"], "supercell_matrix": [[-2, -2, -1], [-4, 1, 0], [1, -1, -2]], "nearest_image_Å": 12.6}, "run_times": ["a rough start in PBEsol or PBEsol+U, an HSE06 relaxation, and the couplings in HSE06 and then in the three other methods, in VASP (169 atoms): 7,208 s on 32 vCPUs (Intel Xeon).", "a rough start in PBEsol or PBEsol+U and an HSE06 relaxation of the other state, in VASP (169 atoms): 3,343 s on 32 vCPUs (AMD EPYC)."]}